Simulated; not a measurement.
{"formula": "Ba3LaB24", "space_group": "P4/mmm", "property": "surface energy and work function", "of": {"face": "(0 0 1)", "termination": "half a plane of Ba, with B at 0.88 Å, 4 B at 2.13 Å, B at 3.39 Å, Ba at 4.24 Å, B at 5.14 Å, 4 B at 6.40 Å, B at 7.64 Å and La at 8.48 Å beneath it as cut"}, "method": {"name": "r²SCAN on a slab", "program": "dft", "known_error": "In our r²SCAN tests, work functions were 0.2 eV too low on average and up to 0.7 (37 faces of 16 crystals), and five elements' mean surface energies within 21% of measurement; compounds' are untested."}, "notes": ["The surface stress is rough: in our test on one face of a metal, it went from 0.8 to 1.9 N/m with the mesh and the thickness.", "The cut leaves half of one plane on each side, and a face that ends in a whole plane can have very different values.", "The cut breaks 67.0 Ba–B (3.12 to 3.13 Å) and 5.6 B–B (1.76 Å) bonds per nm², for the two new faces together.", "The slab is bare and stoichiometric. A learned potential (PET-OMat) chose its cut and starting positions, from which r²SCAN relaxed it. A reconstruction may have been missed, and no other thickness was tried."], "values": {"surface_energy_J_per_m2": 2.52, "work_function_eV": 2.45, "tensile_surface_stress_averaged_over_directions_N_per_m": 0.9, "outer_atoms_move_out_from_slab_middle_A": {"Ba": -0.01}}, "structure": {"cell": {"a": 4.233, "c": 16.953}, "sites": [["Ba", "1a", 0, 0, 0], ["Ba", "2g", 0, 0, 0.2503], ["La", "1b", 0, 0, 0.5], ["B", "2h", 0.5, 0.5, 0.0518], ["B", "2h", 0.5, 0.5, 0.1999], ["B", "2h", 0.5, 0.5, 0.3031], ["B", "2h", 0.5, 0.5, 0.4508], ["B", "8t", 0.2047, 0.5, 0.1259], ["B", "8t", 0.2031, 0.5, 0.3777]], "relaxed_in": "r²SCAN", "starting_structure": "a guess, made by putting other elements into another crystal's structure, and relaxing or resizing it with learned potentials", "slab": {"atoms": 56, "thickness_A": 17.0, "surface_cell": {"a": 5.99, "b": 5.99, "gamma": 90.0}}}, "ground_state": {"method": "r²SCAN", "program": "dft", "energy_above_hull_meV_per_atom": 0, "magnetic_order": "none"}, "notes_on_the_results": {"notes": ["Another cut of this face gives 2.31 J/m², as the mean of its two sides.", "Another cut of this face gives 2.48 J/m², as the mean of its two sides."]}, "run_times": {"this_property": ["The learned potential PET-OMat, first guess at the structure, which DFT may not use (28 atoms): 14 s on 4 vCPUs (AMD EPYC).", "The learned potential PET-OMat, screening and relaxations of candidate slabs, 4 runs: from 1.8 min (at most 112 atoms, 1 face) to 5.2 min (at most 112 atoms, 10 faces) on 16 vCPUs (AMD EPYC), summing to 13 min.", "r²SCAN relaxation in a fixed cell, 5 runs (cell with vacuum): from 13 s (28 atoms, 81 k-points, 8 steps) to 2.2 min (140 atoms, 14 k-points, 9 steps) on 16 vCPUs, summing to 4.1 min.", "r²SCAN single point, 9 runs: from 9 s (28 atoms, 169 k-points, cell with vacuum) to 81 s (140 atoms, 30 k-points, cell with vacuum) on 16 vCPUs, summing to 6.4 min.", "Together these used 6.4 vCPU-hours.", "These runs were for 5 cuts of its faces together."]}}